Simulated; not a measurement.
{"formula": "Na2Zn3(SeO3)4", "space_group": "C2/c", "property": "relaxed structure and ground state", "method": {"name": "revPBE+D3", "program": "dft", "in_general": "The crystal is relaxed with density functional theory in a plane-wave PAW code, using revPBE+D3, with spin. That is revPBE, a GGA functional, with the D3(BJ) correction for dispersion forces. DFT starts from a learned potential's guess (PET-MAD or PET-OMat) where that lies near the starting structure, and from the starting structure too where the guess goes far. A few collinear magnetic orders are tried wherever a moment survives, and the relaxation keeps the starting symmetry unless such an order lowers it. All this is at 0 K, for perfectly ordered crystals, without zero-point energy, spin–orbit coupling or a Hubbard U."}, "values": {"volume_Å3_per_atom": 14.25, "density_g_per_cm3": 4.16, "formation_energy_eV_per_atom": -1.148, "band_gap_eV": 3.65, "least_direct_gap_eV": 3.74, "magnetic_order": "none"}, "structure": {"cell": {"a": 12.096, "b": 6.707, "c": 14.76, "beta": 90.81}, "sites": [["Na", "8f", 0.1262, 0.141, 0.4621], ["Zn", "4e", 0, 0.2271, 0.25], ["Zn", "8f", 0.0094, 0.313, 0.8685], ["Se", "8f", 0.1426, 0.3256, 0.0688], ["Se", "8f", 0.1862, 0.1054, 0.7332], ["O", "8f", 0.0288, 0.3971, 0.1393], ["O", "8f", 0.0692, 0.2031, 0.9846], ["O", "8f", 0.1014, 0.0904, 0.6382], ["O", "8f", 0.1324, 0.3157, 0.7833], ["O", "8f", 0.1323, 0.0881, 0.2981], ["O", "8f", 0.1777, 0.4551, 0.5235]], "relaxed_in": "revPBE+D3", "starting_structure": "a measured one from the Crystallography Open Database", "before_relaxation": {"space_group": "C2/c", "cell": {"a": 12.141, "b": 6.731, "c": 14.552, "beta": 90.17}, "sites": [["Na", "8f", 0.1274, 0.1345, 0.463], ["Zn", "4e", 0, 0.2201, 0.25], ["Zn", "8f", 0.005, 0.3173, 0.8678], ["Se", "8f", 0.1392, 0.3296, 0.0681], ["Se", "8f", 0.1821, 0.1061, 0.7315], ["O", "8f", 0.0286, 0.393, 0.1397], ["O", "8f", 0.0703, 0.2133, 0.9828], ["O", "8f", 0.1, 0.0855, 0.6373], ["O", "8f", 0.1248, 0.3113, 0.7776], ["O", "8f", 0.1312, 0.0825, 0.2971], ["O", "8f", 0.1694, 0.4487, 0.5275]]}}, "measured": ["Measured at 293 K: a = 12.141 Å, b = 6.731 Å, c = 14.552 Å and β = 90.17° (Lü et al., Journal of Solid State Chemistry, 2016; COD 1560651). The relaxed volume is 0.7% larger. In the measured cell, the relaxed fractional coordinates put every atom within 0.13 Å of its measured place."], "notes_on_the_results": {"notes": ["Relaxed Na₂Zn₃(SeO₃)₄: space group C2/c, 42 atoms in the primitive cell, 14.25 Å³ per atom, 4.16 g/cm³", "Neighbours: Na has 7 O at 2.37 to 2.94 Å [1 more O at 3.47 Å]. Zn1 and Zn2 have 4 O at 1.96 to 2.03 Å [ZnO₄, with angles of 90 to 124°]. Se1 and Se2 have 3 O at 1.67 to 1.80 Å [SeO₃ trigonal pyramid]. O1 has 1 Se at 1.80 Å, 2 Zn at 2.00 and 2.03 Å and 1 Na at 2.94 Å. O2 has 1 Se at 1.73 Å, 1 Zn at 1.99 Å (Se–O–Zn 128°) and 2 Na at 2.43 and 2.54 Å. O3 and O5 have 1 Se at 1.73 to 1.75 Å, 1 Zn at 1.98 to 2.01 Å (Se–O–Zn 113 to 117°) and 1 Na at 2.45 to 2.64 Å. O4 has 1 Se at 1.72 Å and 1 Zn at 1.96 Å (Se–O–Zn 124°). O6 has 1 Se at 1.67 Å and 2 Na at 2.37 and 2.46 Å. The shortest Na–Zn distance is 3.22 Å, Na–Na 3.50 Å and Zn–Zn 3.50 Å.", "Formation energy: −1.148 eV per atom, from bcc Na (space group Im-3m), hcp Zn (space group P6_3/mmc), trigonal Se (space group P3_121) and O₂ molecules.", "Magnetism: no moments survive from a start with parallel spins.", "Band gap (revPBE+D3): 3.65 eV, indirect, from the zone-boundary point k = (1, 0, 0) to a point near k = (0, 0.2, 0). The least direct gap is 3.74 eV, at a point near k = (0.85, 0, −0.38). Here k is in the reciprocal axes of the conventional cell."]}, "run_times": {"this_calculation": ["The learned potential PET-MAD, first guess at the structure, which DFT may not use (42 atoms): 13 s on 4 vCPUs (Intel Xeon).", "revPBE+D3 single point (42 atoms, 16 k-points, spin-polarised): 53 s on 4 vCPUs (AMD EPYC).", "revPBE+D3 single point (42 atoms, 72 k-points): 67 s on 16 vCPUs (Intel Xeon).", "revPBE+D3 relaxation (42 atoms, 16 k-points, 7 steps): 55 s on 16 vCPUs (Intel Xeon).", "revPBE+D3 single point with band energies, 4 runs (42 atoms, 16 k-points): from 16 s (bands at 11 k-points) to 35 s (bands at 42 k-points) on 16 vCPUs (Intel Xeon), summing to 1.8 min.", "s-dftd3, D3 dispersion energies at several volumes (42 atoms): 2 s on 4 vCPUs (AMD EPYC).", "Together these used 66 vCPU-minutes."]}}